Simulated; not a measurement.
{"formula": "Ba2PtNpO6", "space_group": "C2/m", "property": "magnetic ordering temperature, exchange couplings and magnons", "method": {"name": "r²SCAN+U (U = 1 eV on Np) fit to collinear orders' energies, with a classical Monte Carlo", "program": "The DFT code and UppASD 6.0.2", "known_error": "Our tests had too few crystals with such spins to give its error."}, "notes": ["These values belong to the calculated collinear order, which may well not be the real one, and another order would have others.", "The couplings are from the energies of collinear orders, with the relaxed crystal held. 16 runs were made, in cells of up to 40 atoms. The k-meshes have 16 to 36 points.", "The Curie–Weiss temperature is much rougher than an ordering temperature, and can have the wrong sign where couplings compete.", "With the same couplings, quantum spins S would have mean-field and Curie–Weiss temperatures (S + 1)/S times as large as these classical ones.", "With a U the couplings and magnons may still be too strong. Classical spins order too low, which can hide that in the temperature.", "The remaining notes are on the crystal's structure and ground state.", "The ground state's moments on neptunium are the spins alone, without the orbital moments that spin–orbit coupling brings. The real moments on neptunium, and their order, may be quite different, or they may vanish.", "r²SCAN+U can choose the wrong magnetic order, or give one to a crystal that really has none."], "caution": "Some of these results are doubtful; see the notes after them.", "structure": {"cell": {"a": 11.35, "b": 5.741, "c": 5.446, "beta": 113.21}, "sites": [["Ba", "4i", 0.2341, 0, 0.7164], ["Pt", "2a", 0, 0, 0], ["Np", "2d", 0, 0.5, 0.5], ["O", "4i", 0.3204, 0, 0.2446], ["O", "8j", 0.0595, 0.2406, 0.2923]], "relaxed_in": "r²SCAN+U (U = 1 eV on Np)", "starting_structure": "a calculated one from the Alexandria database"}, "values": {"neel_temperature_K": null}, "ground_state": {"method": "r²SCAN+U", "program": "dft", "energy_above_hull_meV_per_atom": 38, "magnetic_order": "antiferromagnetic", "kind_of_order_is_decided_in_this_method": false}, "notes_on_the_results": {"notes": ["Because of the f moments of Np, none of the figures below is given as a value.", "They are fitted to E = −Σ J e·e over pairs of unit vectors, so a positive J favours parallel spins. There are 5 couplings, out to 7.9 Å, which take in those of longer bonds. Of the couplings, 3 are too small to tell from none, and taken as none. The fit misses the energies by 0.02 meV per spin, where those energies span 2.3 meV per spin. The spins are Np 1.0 μB, by the orders' net moments. Spin–orbit coupling is left out, and the functional describes the f moments of Np badly, so what follows may be far from the truth.", "The chief couplings in meV, each with the first atom's number of such neighbours and how their spins lie: Np–Np −0.25 (2 at 5.45 Å, opposed), +0.46 (4 at 7.91 Å, parallel).", "All of one atom's couplings add up to: Np +2.33 meV. In such a sum each counts as positive where it favours this order. In the model, parallel spins lie 0.49 meV per spin above this order, with the structure held.", "In the model this order is stable against every small turn, so no spiral, canting or other order lies lower.", "In a classical Monte Carlo (UppASD) it orders at 5.1 K, against 9.0 K in mean field. In one direction its order has next to no stiffness, since its layers or chains are hardly coupled or since couplings cancel, and a lone layer or chain of such spins never quite orders. So the Monte Carlo's figure is only an estimate: the temperature at which the order spreads across the finite sample that was simulated, or across one of its layers. Whether and where the real crystal orders would depend on its anisotropy and on quantum fluctuations, which are left out. The Curie–Weiss temperature is +5.2 K for these classical spins.", "Magnons, by UppASD's linear spin-wave theory without anisotropy: their band is 8.3 meV wide, and long waves travel at 1.8 km/s in the fastest direction. The long waves' speed in the slowest direction couldn't be settled.", "The remaining notes are on the crystal's structure and ground state.", "The magnetic order is undecided, since the lowest states are too close to rank with confidence.", "The gap depends on the order: in r²SCAN+U and on the same k-points, another state, with a net moment of 1.0 μB per formula unit, has a gap that is 0.14 eV narrower."]}, "run_times": {"this_property": ["r²SCAN+U single point, 10 runs (spin-polarised): from 15 s (20 atoms, 36 k-points) to 94 s (40 atoms, 16 k-points) on 16 vCPUs, summing to 6.2 min.", "r²SCAN+U single point, 6 runs (20 atoms, spin-polarised): from 33 s (30 k-points) to 43 s (36 k-points) on 4 vCPUs (AMD EPYC), summing to 3.9 min.", "UppASD, classical Heisenberg Monte Carlo temperature scan with the model's ground state and spin waves (2 spins and 6 couplings per cell, supercells of some thousands of spins): 31 s on 16 vCPUs (AMD EPYC).", "Together these used 2.0 vCPU-hours."]}}